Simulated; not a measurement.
{"film": "amorphous In–Ga oxide (In:Ga = 1:1)", "defect": "an oxygen vacancy", "method": "Plane-wave PAW DFT in VASP 6.6.1, with the potentials In_d, Ga_d_GW, Zn, O and H, at 450 eV, in a periodic amorphous cell of about 72 metal atoms, made self-consistent at the one k-point (¼, ¼, ¼). Each run begins with a rough one in PBEsol, which in a charged cell gives a BRMIX warning, as it starts from neutral atoms. Every run is a single point at a structure that r²SCAN relaxed in our DFT code, in a cell that a learned potential had quenched. A defect's structure is a minimum from a search about one site. It needn't be the lowest there, nor its charge the stable one. The cell has one defect for about 100 O, and a uniform background cancels any charge. Its O are matched to the perfect film's by the least movement, which also names any vacant site, and a distance from the defect is from the nearest of that site and its H. The O K edge is the absorption of X-rays by one O's 1s electron, in the dipole approximation, as the mean of three polarisations. The cell is made self-consistent, without spin, with a whole 1s electron or half of one taken from that O and from the cell, in the meta-GGA r²SCAN or LAK. With that density held, the empty levels are found at four special k-points. A line's energy is its level, plus the cost in total energy of the whole hole in the same functional, plus one constant for each method, which puts crystalline ZnO's highest peak at 537.6 eV, the median of seven published spectra, which span 1.1 eV. Lines are Gaussians, 1 eV wide at half height, and there are no vibrations or excitations of a second electron. Everything is for 528 to 548 eV. The edge is where the cross-section first reaches 0.25 Mb, the mean energy is weighted by it, and a peak is a maximum that stands out by 3% of the highest. An initial-state shift is the depth of r²SCAN's 1s level with no hole, less the mean in the perfect cell. For that, the levels of the half of the atoms that lie furthest from the defect are aligned with the perfect cell's. The O is the hydroxyl's, or at a vacancy the one within 4 Å whose level the vacancy changes most, up or down. It's compared with the O at the same site of the perfect film. A film's spectrum would be the mean over all its O. The initial-state shifts aren't corrected for the charged defect's periodic images or background. In, Ga and Zn count as bonded to O within 2.65, 2.35 and 2.5 Å, and to H within 2.45, 2.2 and 2.25, and H to O within 1.3.", "film's_making": "The film is modelled by 8 cubic, periodic and stoichiometric cells of 180 atoms, with no surface and no hydrogen of their own. A learned potential cooled each from a melt, at 10 K/ps from 1,900 to 700 K, at no pressure. r²SCAN relaxed the cells to zero pressure, though a cube keeps a shear stress of about 1 GPa, and aged them: it put a vacancy (neutral, and +2) or a proton at each O, or a hydride beside each metal atom, relaxed, undid that and relaxed again, and kept any form that was over 0.04 eV lower with no O–O or metal–metal bond. A wider search can still find lower ones. A sputtered or ALD film isn't made so, and its structure may differ.", "known_errors": "At three sites in r²SCAN with a whole hole, a 3×3×3 mesh in place of the four k-points changed the cross-section by 1% on average, and moved the edge and peaks by at most 0.1 eV, though a faint peak can come or go. No larger cell was tried, and no second code has repeated a spectrum.", "lab_check": "Six measured peaks of crystalline β-Ga₂O₃, In₂O₃ and Mg(OH)₂ were compared with our nearest ones. On the scale that we had fixed beforehand, from the highest peaks of ZnO and MgO, r²SCAN's with a whole hole were 1.0 eV off on average, or 30% of the peaks' spacing, which misses our bar of 15%. That matched different peaks of MgO, so after seeing the spectra we set the scale here on ZnO alone. On it the miss is 0.5 eV (15%) with a whole hole in either functional, which is no fresh test. Half a hole does as well on the oxides, but gives no separate first peak in the hydroxide. The heights weren't checked, and we found no measured spectrum of a film like these or of a defect.", "series": "O K edges: oxygen vacancies in amorphous In–Ga oxide (In:Ga = 1:1)", "cell": {"name": "cell 1, site 163", "atoms_with_no_defect": "In36 Ga36 O108", "side_Å": 13.14, "film's_density_g/cm³": 6.02}, "charge": "+2", "metals_about_the_vacant_site_in_the_perfect_film": "InGa2", "atoms_within_4_Å_of_the_defect_or_described_below,_by_their_numbers_in_this_cell,_xyz_in_Å": "the vacant site: 0.00 0.00 0.00; O 109: 0.01 -0.53 1.35; O 132: -0.28 1.43 -0.41; Ga 48: 0.98 1.00 0.94; Ga 53: -1.69 -0.22 0.67; In 27: -0.30 -0.10 -2.04; O 89: -2.14 -0.44 -1.15; O 94: 2.67 0.74 0.30; O 99: 1.66 0.23 -2.47; Ga 46: 0.93 -2.09 1.96; O 126: 0.16 -2.21 -2.05; O 110: -2.31 1.39 1.39; Ga 67: -1.75 2.63 -0.01; O 165: 0.90 2.16 2.34; O 96: -0.42 -3.10 1.08; O 166: -2.93 -1.57 0.96; In 12: 3.41 -0.27 -1.44; O 150: 2.21 -0.69 2.95; O 100: 2.58 -2.63 1.29; In 14: -0.41 -3.80 -0.82; O 88: -1.11 1.07 -3.62", "about_this_form": ["A wider search in r²SCAN has since found a lower form at this site and charge."], "O": "atom 88", "is": "the most changed O within 4 Å", "neighbours_(and_how_many_O_each_metal_has)": "Ga at 1.83 Å (4 O), Ga at 1.92 Å (4 O), In at 2.12 Å (5 O)", "from_the_defect_Å": 3.94, "in_the_perfect_film": "Ga at 1.88 Å (5 O), Ga at 1.89 Å (4 O), In at 2.17 Å (5 O)", "moved_from_there_Å": 0.31, "initial-state_shift_in_r²SCAN_eV": 0.33, "of_which_the_change_from_the_perfect_film_eV": 0.46, "absorption_in_the_perfect_film": {"cross-section_in_Mb_at_every_0.5_eV_from_528_eV": {"r²SCAN, whole hole": "0.00 0.00 0.00 0.00 0.00 0.01 0.03 0.08 0.18 0.34 0.52 0.68 0.91 1.09 1.09 0.96 0.79 0.72 0.72 0.77 0.80 0.75 0.67 0.62 0.62 0.60 0.46 0.37 0.36 0.36 0.34 0.36 0.42 0.49 0.45 0.40 0.42 0.43 0.40 0.40 0.42", "r²SCAN, half a hole": "0.00 0.00 0.00 0.00 0.01 0.02 0.05 0.11 0.21 0.35 0.44 0.57 0.75 0.92 1.07 1.05 0.95 0.83 0.82 0.89 0.97 0.97 0.89 0.88 0.90 0.76 0.58 0.49 0.45 0.41 0.41 0.45 0.55 0.55 0.49 0.51 0.53 0.49 0.48 0.48 0.48", "LAK, whole hole": "0.00 0.00 0.00 0.00 0.00 0.01 0.04 0.10 0.20 0.36 0.53 0.69 0.92 1.10 1.09 0.93 0.76 0.69 0.69 0.72 0.74 0.70 0.64 0.59 0.59 0.57 0.45 0.37 0.36 0.36 0.34 0.35 0.41 0.47 0.45 0.40 0.42 0.42 0.38 0.39 0.41"}, "peaks_in_eV_(and_Mb)": {"r²SCAN, whole hole": "534.7 (1.11), 537.9 (0.80), 544.6 (0.49), 546.3 (0.44)", "r²SCAN, half a hole": "535.1 (1.08), 538.2 (0.98), 539.9 (0.91), 544.2 (0.57), 545.9 (0.53)", "LAK, whole hole": "534.7 (1.12), 537.9 (0.74), 544.6 (0.47)"}, "edge_eV": {"r²SCAN, whole hole": 532.24, "r²SCAN, half a hole": 532.13, "LAK, whole hole": 532.17}, "mean_energy_eV": {"r²SCAN, whole hole": 538.86, "r²SCAN, half a hole": 539.22, "LAK, whole hole": 538.82}}, "absorption_with_the_defect": {"cross-section_in_Mb_at_every_0.5_eV_from_528_eV": {"r²SCAN, whole hole": "0.00 0.00 0.00 0.00 0.00 0.00 0.01 0.03 0.08 0.21 0.44 0.72 0.84 0.91 1.06 1.14 1.07 0.97 0.97 0.93 0.94 0.87 0.72 0.61 0.54 0.48 0.40 0.34 0.33 0.36 0.37 0.33 0.29 0.30 0.32 0.32 0.29 0.30 0.34 0.35 0.35", "r²SCAN, half a hole": "0.00 0.00 0.00 0.00 0.00 0.00 0.02 0.05 0.11 0.21 0.36 0.50 0.62 0.75 0.93 1.08 1.11 1.13 1.10 1.08 1.14 1.17 1.13 0.97 0.83 0.71 0.57 0.48 0.48 0.48 0.42 0.36 0.36 0.38 0.39 0.35 0.35 0.38 0.39 0.40 0.40", "LAK, whole hole": "0.00 0.00 0.00 0.00 0.00 0.00 0.01 0.03 0.10 0.23 0.48 0.74 0.84 0.92 1.10 1.16 1.01 0.89 0.91 0.88 0.89 0.82 0.69 0.58 0.50 0.45 0.38 0.33 0.32 0.36 0.37 0.33 0.29 0.30 0.32 0.31 0.29 0.30 0.33 0.33 0.34"}, "peaks_in_eV_(and_Mb)": {"r²SCAN, whole hole": "535.5 (1.14), 542.8 (0.37), 545.2 (0.33)", "r²SCAN, half a hole": "536.6 (1.13), 538.6 (1.17), 544.8 (0.39)", "LAK, whole hole": "535.4 (1.17), 542.9 (0.37)"}, "edge_eV": {"r²SCAN, whole hole": 532.62, "r²SCAN, half a hole": 532.64, "LAK, whole hole": 532.55}, "mean_energy_eV": {"r²SCAN, whole hole": 538.54, "r²SCAN, half a hole": 539.01, "LAK, whole hole": 538.49}}, "change_from_the_perfect_film_eV": {"edge": {"r²SCAN, whole hole": 0.39, "r²SCAN, half a hole": 0.51, "LAK, whole hole": 0.38}, "mean energy": {"r²SCAN, whole hole": -0.32, "r²SCAN, half a hole": -0.22, "LAK, whole hole": -0.33}}, "run_times": ["r²SCAN ground state, with core levels and field gradients, in VASP, 2 runs (179 to 180 atoms): 832 to 847 s each on 16 vCPUs (AMD EPYC).", "r²SCAN single point with a core hole, and its absorption at that density, in VASP, 2 runs (179 to 180 atoms): 1,573 to 2,910 s each on 16 vCPUs (AMD EPYC, Intel Xeon).", "r²SCAN single point with half a core hole, and its absorption at that density, in VASP, 2 runs (179 to 180 atoms): 2,244 to 2,441 s each on 16 vCPUs (AMD EPYC, Intel Xeon).", "LAK single point with a core hole, and its absorption at that density, in VASP, 2 runs (179 to 180 atoms): 3,262 to 3,792 s each on 16 vCPUs (AMD EPYC, Intel Xeon).", "LAK ground state, with core levels and field gradients, in VASP, 2 runs (179 to 180 atoms): 921 to 1,675 s each on 16 vCPUs (AMD EPYC)."]}